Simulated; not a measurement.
{"material": "Ta on InAs(110)", "family": "semiconductors under one contact", "design": {"semiconductor": "InAs", "face": "(110)", "contact": "Ta"}, "name": "Ta on InAs(110)", "semiconductor": "InAs", "semiconductor_face": "(110)", "contact": "Ta", "contact_structure": "bcc", "contact_space_group": "Im-3m", "spin": "none, so any magnetic order is left out", "terminating_element": null, "segregated_element": null, "method": "Periodic cells of alternating semiconductor and contact, each with two interfaces and its own orientation of the contact, which takes the strain. The learned potential PET-MAD chose each cell's endings and arrangement. Our DFT code then relaxed all but the semiconductor's middle in r²SCAN (PAW, 480 eV). A barrier joins r²SCAN's Fermi level to the bulk's HSE06 band edges through the electrostatic potential in that middle, with spin–orbit coupling in the valence edge. It and the interface energy are means of the cell's two interfaces. The interface energy is against the bulk semiconductor and the strained contact, whose strain energy is the learned potential's, at the chemical potentials given, which are in the middle of any range that is left free, and against the pure element for any added atoms. That with no reservoir has each cell at the potentials that favour it least, of those that the two crystals allow. A relaxation has settled once its forces are under 0.12 eV/Å and the next step promises under 0.03 eV, or once they are under 0.35 eV/Å and two steps have gained under 0.03 eV.", "check_against_measurements": {"summary": "The calculated electron barriers were compared with 84 published values, for cleanly laid metals and a few silicides on 16 semiconductors, and their difference between two semiconductors under one contact was 0.42 eV off (root mean square), or 0.38 eV without two partly finished cases. Diamond, SiC, GaN and ZnO were then set aside, as their barriers had been 0.6 to 1.2 eV off in separate checks of changing the contact, and on the other eleven it was 0.30 eV off, against 0.58 eV for predicting none, with barriers that were 0.16 eV too low on average, and nearly 0.4 eV on ZnS, ZnTe and CdTe. The difference between two contacts on one III–V crystal was worse than predicting none, and so was that between two nitrides or other such compounds on Si or Ge. On Ge, counting a later comparison, six of the seven contacts that were calculated under 0.35 eV measure 0.49 to 0.60. The ordered alloys, InAs, GaSb, AlSb, AlP, BP, BAs, BeTe, CdSe, the polar faces of CdS, compound contacts on any of these but Si and Ge, hole barriers, interface energies and the effect of changing the face are unchecked.", "properties": {"electron barrier": {"bar": "missed, with an error in a change of 0.42 eV, against a bar of 0.40 and 1.50 for predicting no change, once two partly finished cases are counted", "least_change_taken_as_resolved": "0.45 eV"}}, "failed": {"a barrier's change between two contacts on one III–V crystal": "an error in a change of 0.22 eV, against a bar of 0.40 and 0.17 for predicting no change", "a barrier's change between two nitrides or other such compounds on Si or Ge": "an error in a change of 0.36 eV, against a bar of 0.40 and 0.26 for predicting no change"}}, "notes": ["arsenic's chemical potential is against its layers as r²SCAN relaxed them, which lie much further apart than in grey arsenic", "every interface is clean and at 0 K; the search lets the outer 3 to 4 Å of each crystal mix, which for a reactive metal can take up most or all of the contact, as that may be only 11 Å thick", "the search is short and can miss the lowest arrangement, and the barriers have no image lowering or band bending", "the k-mesh is shifted to leave out the zone's centre, so states at a band's very edge aren't sampled; a negative barrier means that the Fermi level lies in the band, and its size is rough", "VASP supplied the band edges' small steps from the k-mesh to the true extrema, and the spin–orbit shift"], "caution": "Some of these results are doubtful; see the notes after them.", "electron_barrier_eV": -0.23, "hole_barrier_eV": 0.48, "hse06_band_gap_eV": 0.25, "interface_energy_J_per_m2": 0.06, "interface_energy_with_no_reservoir_J_per_m2": 0.19, "values_are": "means over the cells", "cells_without_a_result": 0, "barrier_standard_error_eV": 0.1, "barrier_standard_error_is": "from the 0.14 eV by which such a contact's cells usually scatter", "chemical_potentials_against_the_elements_eV": {"In": -0.39, "As": -0.39, "Ta": 0.0}, "cells": [{"contact_face": "(100)", "contact_strains_percent": [6.7, 0.6], "area_angstrom2": 105.5, "formula": "As48In43Ta72", "electron_barrier_eV": -0.22, "hole_barrier_eV": 0.47, "interface_energy_J_per_m2": 0.03, "depth_of_the_deepest_atom_whose_bonding_differs_from_the_bulks_angstrom": 4.2, "k_mesh": [4, 4, 1], "largest_force_eV_per_angstrom": 0.082, "relaxation_settled": true, "thickest_mixed_layer_angstrom": 0.0, "contact_atoms": 72, "contact_atoms_over_3.6_angstrom_from_the_semiconductors": 36, "structure_from_the_learned_potential": {"lattice_angstrom": [[8.638, 6.108, 0.0], [-8.638, 6.108, 0.0], [2.827, -3.294, 36.387]], "species": ["Ta", "Ta", "Ta", "Ta", "Ta", "Ta", "Ta", "Ta", "Ta", "Ta", "Ta", "Ta", "Ta", "Ta", "Ta", "Ta", "Ta", "Ta", "Ta", "Ta", "Ta", "Ta", "Ta", "Ta", "Ta", "Ta", "Ta", "As", "As", "As", "As", "As", "As", "As", "As", "In", "In", "In", "As", "In", "In", "In", "In", "As", "As", "In", "As", "As", "In", "In", "In", "As", "In", "As", "In", "As", "In", "As", "In", "As", "In", "As", "In", "As", "In", "As", "In", "As", "In", "As", "In", "As", "In", "As", "In", "As", "In", "As", "In", "As", "In", "As", "In", "As", "In", "As", "In", "As", "In", "As", "In", "As", "In", "As", "In", "As", "In", "As", "As", "In", "In", "In", "As", "As", "In", "As", "In", "In", "In", "In", "In", "As", "As", "As", "As", "As", "As", "As", "Ta", "Ta", "Ta", "Ta", "Ta", "Ta", "Ta", "Ta", "Ta", "Ta", "Ta", "Ta", "Ta", "Ta", "Ta", "Ta", "Ta", "Ta", "Ta", "Ta", "Ta", "Ta", "Ta", "Ta", "Ta", "Ta", "Ta", "Ta", "Ta", "Ta", "Ta", "Ta", "Ta", "Ta", "Ta", "Ta", "Ta", "Ta", "Ta", "Ta", "Ta", "Ta", "Ta", "Ta", "Ta"], "cartesian_positions_angstrom": [[-1.914, 3.188, -16.097], [2.894, 3.867, -16.088], [-2.871, 7.934, -16.09], [0.012, 5.898, -16.087], [4.802, 6.569, -16.086], [1.924, 8.632, -16.076], [-4.811, 5.214, -16.081], [0.973, 1.136, -16.088], [-0.929, 10.646, -16.079], [-2.391, 5.558, -14.553], [-4.304, 2.836, -14.538], [0.486, 3.536, -14.538], [-0.466, 8.286, -14.547], [5.306, 4.189, -14.541], [-5.269, 7.6, -14.534], [2.416, 6.25, -14.526], [-1.446, 0.805, -14.569], [-7.205, 4.88, -14.428], [0.914, 1.262, -12.964], [-4.735, 5.193, -12.91], [0.042, 5.902, -12.891], [2.872, 3.855, -12.839], [-2.871, 7.922, -12.888], [4.817, 6.554, -12.856], [-1.902, 3.177, -12.894], [1.958, 8.58, -12.841], [-0.991, 10.665, -12.883], [-0.487, 8.27, -11.831], [-4.262, 2.795, -11.795], [-2.341, 5.578, -11.817], [5.273, 4.17, -11.801], [-5.294, 7.57, -11.796], [-1.426, 0.828, -11.842], [2.424, 6.209, -11.782], [0.451, 3.55, -11.737], [-7.145, 5.078, -11.314], [-4.338, 4.935, -9.92], [1.761, 8.471, -9.85], [0.018, 10.548, -9.247], [2.74, 3.598, -9.608], [-1.326, 3.796, -9.309], [-2.605, 9.979, -9.129], [-0.1, 5.942, -7.668], [-2.16, 1.686, -7.692], [2.179, 1.691, -7.667], [4.458, 5.93, -7.674], [-2.152, 7.732, -7.656], [2.194, 7.369, -7.547], [0.012, 0.208, -7.418], [-4.326, 6.253, -7.407], [-2.16, 9.162, -5.399], [-4.319, 4.581, -5.399], [2.16, 3.054, -5.399], [0.0, 10.689, -5.399], [2.16, 9.162, -5.399], [0.0, 4.581, -5.399], [-2.16, 3.054, -5.399], [4.319, 4.581, -5.399], [-8.638, 6.108, -3.239], [-2.16, 7.635, -3.239], [4.319, 6.108, -3.239], [2.16, 1.527, -3.239], [-4.319, 6.108, -3.239], [2.16, 7.635, -3.239], [0.0, 6.108, -3.239], [-2.16, 1.527, -3.239], [2.16, 3.054, -1.08], [0.0, 10.689, -1.08], [-2.16, 3.054, -1.08], [4.319, 4.581, -1.08], [-2.16, 9.162, -1.08], [-4.319, 4.581, -1.08], [2.16, 9.162, -1.08], [0.0, 4.581, -1.08], [4.319, 6.108, 1.08], [-6.478, 7.635, 1.08], [0.0, 6.108, 1.08], [-2.16, 1.527, 1.08], [-8.638, 6.108, 1.08], [-2.16, 7.635, 1.08], [-4.319, 6.108, 1.08], [2.16, 7.635, 1.08], [-2.16, 3.054, 3.239], [4.319, 4.581, 3.239], [2.16, 9.162, 3.239], [0.0, 4.581, 3.239], [2.16, 3.054, 3.239], [0.0, 10.689, 3.239], [-2.16, 9.162, 3.239], [-4.319, 4.581, 3.239], [0.0, 6.108, 5.399], [-2.16, 1.527, 5.399], [-4.319, 6.108, 5.399], [2.16, 7.635, 5.399], [4.319, 6.108, 5.399], [-6.478, 7.635, 5.399], [0.0, 0.0, 5.399], [-2.16, 7.635, 5.399], [-0.039, 10.591, 7.548], [-2.304, 9.154, 7.562], [2.265, 3.116, 7.564], [2.28, 9.187, 7.593], [4.307, 4.854, 7.667], [-4.206, 4.708, 7.658], [-2.162, 2.811, 7.718], [-0.04, 4.473, 7.754], [-3.928, 7.128, 8.861], [3.954, 7.276, 9.114], [7.303, 6.108, 9.242], [0.045, 4.673, 10.479], [2.662, 2.539, 10.537], [-1.026, 9.383, 11.201], [-4.843, 3.942, 11.242], [1.798, 7.249, 11.236], [-7.67, 6.087, 11.247], [4.701, 5.216, 11.258], [-1.93, 2.042, 11.291], [-2.87, 6.618, 11.317], [4.266, 7.654, 12.227], [7.146, 5.671, 12.225], [1.38, 9.722, 12.244], [-5.293, 6.28, 12.364], [-3.373, 9.018, 12.36], [-0.547, 7.052, 12.383], [-2.494, 4.299, 12.42], [2.349, 4.944, 12.433], [0.401, 2.281, 12.461], [2.853, 2.572, 13.902], [-0.068, 4.652, 13.927], [-1.01, 9.39, 13.957], [1.88, 7.346, 13.98], [-7.731, 5.987, 13.982], [-4.863, 3.945, 13.984], [4.75, 5.311, 13.984], [-1.979, 1.905, 14.023], [-2.937, 6.672, 14.042], [2.349, 4.96, 15.522], [1.386, 9.72, 15.524], [0.442, 2.264, 15.533], [7.148, 5.643, 15.532], [4.264, 7.684, 15.531], [-3.418, 9.049, 15.53], [-0.517, 7.005, 15.536], [-5.339, 6.338, 15.538], [-2.443, 4.29, 15.548], [4.751, 5.314, 17.123], [-1.968, 1.916, 17.131], [-0.04, 4.636, 17.136], [-1.007, 9.388, 17.126], [-7.729, 5.992, 17.123], [2.834, 2.602, 17.136], [1.879, 7.348, 17.122], [-4.848, 3.954, 17.135], [-2.925, 6.676, 17.133], [-3.402, 9.055, 18.708], [7.146, 5.656, 18.714], [0.432, 2.262, 18.7], [-0.518, 7.014, 18.705], [1.396, 9.725, 18.708], [-5.322, 6.334, 18.7], [2.361, 4.982, 18.708], [4.276, 7.69, 18.711], [-2.445, 4.296, 18.71]]}, "structure_relaxed_in_r2scan": {"lattice_angstrom": [[8.638, 6.108, 0.0], [-8.638, 6.108, 0.0], [2.829, -3.325, 36.355]], "species": ["Ta", "Ta", "Ta", "Ta", "Ta", "Ta", "Ta", "Ta", "Ta", "Ta", "Ta", "Ta", "Ta", "Ta", "Ta", "Ta", "Ta", "Ta", "Ta", "Ta", "Ta", "Ta", "Ta", "Ta", "Ta", "Ta", "Ta", "As", "As", "As", "As", "As", "As", "As", "As", "In", "In", "In", "As", "In", "In", "In", "In", "As", "As", "In", "As", "As", "In", "In", "In", "As", "In", "As", "In", "As", "In", "As", "In", "As", "In", "As", "In", "As", "In", "As", "In", "As", "In", "As", "In", "As", "In", "As", "In", "As", "In", "As", "In", "As", "In", "As", "In", "As", "In", "As", "In", "As", "In", "As", "In", "As", "In", "As", "In", "As", "In", "As", "As", "In", "In", "In", "As", "As", "In", "As", "In", "In", "In", "In", "In", "As", "As", "As", "As", "As", "As", "As", "Ta", "Ta", "Ta", "Ta", "Ta", "Ta", "Ta", "Ta", "Ta", "Ta", "Ta", "Ta", "Ta", "Ta", "Ta", "Ta", "Ta", "Ta", "Ta", "Ta", "Ta", "Ta", "Ta", "Ta", "Ta", "Ta", "Ta", "Ta", "Ta", "Ta", "Ta", "Ta", "Ta", "Ta", "Ta", "Ta", "Ta", "Ta", "Ta", "Ta", "Ta", "Ta", "Ta", "Ta", "Ta"], "cartesian_positions_angstrom": [[-1.918, 3.207, -16.098], [2.892, 3.891, -16.091], [-2.878, 7.954, -16.088], [0.009, 5.928, -16.086], [4.809, 6.591, -16.071], [1.924, 8.643, -16.056], [-4.81, 5.235, -16.074], [0.967, 1.16, -16.076], [-0.944, 10.677, -16.066], [-2.381, 5.578, -14.55], [-4.3, 2.853, -14.527], [0.48, 3.562, -14.538], [-0.479, 8.312, -14.553], [5.296, 4.226, -14.528], [-5.283, 7.623, -14.533], [2.424, 6.256, -14.524], [-1.452, 0.824, -14.536], [-7.21, 4.904, -14.407], [0.916, 1.278, -12.96], [-4.723, 5.23, -12.924], [0.028, 5.928, -12.901], [2.885, 3.886, -12.86], [-2.896, 7.96, -12.918], [4.828, 6.576, -12.842], [-1.908, 3.201, -12.872], [1.931, 8.602, -12.864], [-0.98, 10.68, -12.868], [-0.492, 8.3, -11.822], [-4.289, 2.818, -11.765], [-2.343, 5.62, -11.788], [5.263, 4.193, -11.757], [-5.31, 7.589, -11.773], [-1.41, 0.844, -11.773], [2.421, 6.244, -11.749], [0.464, 3.585, -11.736], [-7.127, 5.062, -11.338], [-4.366, 4.917, -9.91], [1.753, 8.526, -9.825], [-0.043, 10.545, -9.321], [2.614, 3.662, -9.567], [-1.438, 3.748, -9.448], [-2.664, 10.015, -9.081], [-0.088, 5.838, -7.775], [-2.131, 1.698, -7.673], [2.167, 1.664, -7.647], [4.495, 6.0, -7.66], [-2.125, 7.73, -7.679], [2.184, 7.355, -7.546], [0.013, 0.172, -7.452], [-4.305, 6.299, -7.379], [-2.16, 9.162, -5.399], [-4.319, 4.581, -5.399], [2.16, 3.054, -5.399], [0.0, 10.689, -5.399], [2.16, 9.162, -5.399], [0.0, 4.581, -5.399], [-2.16, 3.054, -5.399], [4.319, 4.581, -5.399], [-8.638, 6.108, -3.239], [-2.16, 7.635, -3.239], [4.319, 6.108, -3.239], [2.16, 1.527, -3.239], [-4.319, 6.108, -3.239], [2.16, 7.635, -3.239], [0.0, 6.108, -3.239], [-2.16, 1.527, -3.239], [2.16, 3.054, -1.08], [0.0, 10.689, -1.08], [-2.16, 3.054, -1.08], [4.319, 4.581, -1.08], [-2.16, 9.162, -1.08], [-4.319, 4.581, -1.08], [2.16, 9.162, -1.08], [0.0, 4.581, -1.08], [4.319, 6.108, 1.08], [-6.478, 7.635, 1.08], [0.0, 6.108, 1.08], [-2.16, 1.527, 1.08], [-8.638, 6.108, 1.08], [-2.16, 7.635, 1.08], [-4.319, 6.108, 1.08], [2.16, 7.635, 1.08], [-2.16, 3.054, 3.239], [4.319, 4.581, 3.239], [2.16, 9.162, 3.239], [0.0, 4.581, 3.239], [2.16, 3.054, 3.239], [0.0, 10.689, 3.239], [-2.16, 9.162, 3.239], [-4.319, 4.581, 3.239], [0.0, 6.108, 5.399], [-2.16, 1.527, 5.399], [-4.319, 6.108, 5.399], [2.16, 7.635, 5.399], [4.319, 6.108, 5.399], [-6.478, 7.635, 5.399], [0.0, 0.0, 5.399], [-2.16, 7.635, 5.399], [-0.044, 10.588, 7.546], [-2.305, 9.154, 7.565], [2.221, 3.152, 7.597], [2.266, 9.197, 7.608], [4.302, 4.85, 7.679], [-4.25, 4.739, 7.665], [-2.2, 2.856, 7.723], [-0.07, 4.503, 7.836], [-3.968, 7.181, 8.853], [3.997, 7.304, 9.091], [7.213, 6.119, 9.197], [0.069, 4.639, 10.585], [2.689, 2.582, 10.608], [-1.007, 9.412, 11.164], [-4.85, 3.923, 11.201], [1.81, 7.27, 11.202], [-7.647, 6.076, 11.225], [4.73, 5.218, 11.22], [-1.938, 2.037, 11.276], [-2.852, 6.625, 11.263], [4.276, 7.655, 12.247], [7.156, 5.688, 12.22], [1.392, 9.726, 12.26], [-5.274, 6.276, 12.372], [-3.351, 9.025, 12.366], [-0.54, 7.064, 12.378], [-2.499, 4.305, 12.401], [2.38, 4.972, 12.432], [0.404, 2.251, 12.471], [2.853, 2.581, 13.877], [-0.055, 4.647, 13.892], [-0.995, 9.39, 13.956], [1.87, 7.349, 13.968], [-7.717, 5.982, 13.981], [-4.856, 3.944, 13.979], [4.759, 5.308, 13.972], [-1.976, 1.92, 14.016], [-2.928, 6.665, 13.994], [2.348, 4.948, 15.513], [1.394, 9.716, 15.522], [0.449, 2.281, 15.517], [7.151, 5.643, 15.522], [4.265, 7.678, 15.518], [-3.412, 9.047, 15.514], [-0.515, 7.006, 15.526], [-5.327, 6.332, 15.526], [-2.437, 4.297, 15.542], [4.768, 5.316, 17.108], [-1.981, 1.903, 17.114], [-0.05, 4.643, 17.121], [-1.003, 9.395, 17.102], [-7.728, 5.984, 17.112], [2.845, 2.593, 17.118], [1.882, 7.348, 17.12], [-4.853, 3.933, 17.132], [-2.923, 6.674, 17.123], [-3.394, 9.044, 18.677], [7.149, 5.648, 18.713], [0.436, 2.255, 18.666], [-0.526, 7.009, 18.679], [1.392, 9.719, 18.692], [-5.324, 6.332, 18.675], [2.356, 4.976, 18.681], [4.274, 7.675, 18.712], [-2.45, 4.29, 18.682]]}}, {"contact_face": "(100)", "contact_strains_percent": [6.7, 0.6], "area_angstrom2": 105.5, "formula": "As51In47Ta71", "electron_barrier_eV": -0.25, "hole_barrier_eV": 0.5, "interface_energy_J_per_m2": 0.09, "rough_electron_barriers_at_the_semiconductors_upper_and_lower_faces_from_the_field_in_its_middle_eV": [-0.14, -0.36], "depth_of_the_deepest_atom_whose_bonding_differs_from_the_bulks_angstrom": 4.7, "k_mesh": [4, 2, 1], "largest_force_eV_per_angstrom": 0.088, "relaxation_settled": true, "thickest_mixed_layer_angstrom": 0.2, "contact_atoms": 71, "contact_atoms_over_3.6_angstrom_from_the_semiconductors": 35, "structure_from_the_learned_potential": {"lattice_angstrom": [[4.319, 6.108, 0.0], [-12.957, 6.108, 0.0], [4.143, -3.139, 37.988]], "species": ["Ta", "Ta", "Ta", "Ta", "Ta", "Ta", "Ta", "Ta", "Ta", "Ta", "Ta", "Ta", "Ta", "Ta", "Ta", "Ta", "Ta", "Ta", "Ta", "Ta", "Ta", "Ta", "Ta", "Ta", "Ta", "Ta", "Ta", "As", "As", "As", "As", "As", "As", "As", "In", "In", "In", "In", "In", "As", "In", "As", "In", "As", "In", "As", "In", "In", "As", "In", "As", "In", "As", "In", "As", "In", "As", "In", "As", "In", "As", "In", "As", "In", "As", "In", "As", "In", "As", "In", "As", "In", "As", "In", "As", "In", "As", "In", "As", "In", "As", "In", "As", "In", "As", "In", "As", "In", "As", "In", "As", "In", "As", "In", "As", "In", "In", "As", "As", "In", "In", "As", "As", "In", "In", "As", "As", "In", "In", "As", "As", "In", "In", "In", "In", "In", "As", "As", "As", "As", "As", "As", "As", "As", "Ta", "Ta", "Ta", "Ta", "Ta", "Ta", "Ta", "Ta", "In", "Ta", "Ta", "Ta", "Ta", "Ta", "Ta", "Ta", "Ta", "Ta", "Ta", "Ta", "Ta", "Ta", "Ta", "Ta", "Ta", "Ta", "Ta", "Ta", "Ta", "Ta", "Ta", "Ta", "Ta", "Ta", "Ta", "Ta", "Ta", "Ta", "Ta", "Ta", "Ta", "Ta", "Ta", "Ta", "Ta"], "cartesian_positions_angstrom": [[-4.119, 8.984, -15.495], [-7.913, 6.298, -15.491], [-1.224, 4.92, -15.491], [2.148, 4.267, -15.477], [-0.749, 8.324, -15.494], [-11.329, 6.959, -15.481], [-4.598, 5.609, -15.474], [-1.697, 1.524, -15.466], [-7.465, 9.682, -15.469], [-9.82, 4.947, -13.967], [-2.66, 6.968, -13.952], [-9.409, 8.318, -13.948], [-3.144, 3.57, -13.938], [-6.527, 4.223, -13.935], [0.677, 6.282, -13.93], [0.225, 2.922, -13.911], [-6.016, 7.653, -13.828], [-8.913, 11.716, -13.797], [-7.449, 9.697, -12.426], [-11.264, 6.985, -12.338], [-4.551, 5.589, -12.339], [-1.765, 1.55, -12.325], [-7.935, 6.286, -12.32], [-1.221, 4.948, -12.276], [-0.769, 8.303, -12.272], [-4.105, 9.008, -12.246], [2.123, 4.248, -12.235], [-9.914, 4.959, -11.241], [-9.278, 8.312, -11.222], [-6.461, 4.315, -11.202], [-3.183, 3.58, -11.21], [-2.689, 6.947, -11.201], [0.196, 2.796, -11.177], [0.702, 6.29, -11.153], [-8.806, 11.702, -10.503], [-6.027, 7.752, -10.443], [2.119, 3.639, -9.164], [-3.798, 9.584, -9.161], [-1.421, 3.738, -9.038], [-6.558, 7.619, -7.747], [-0.024, 6.004, -7.735], [-2.164, 7.8, -7.713], [-8.633, 5.904, -7.684], [-2.19, 1.593, -7.606], [4.286, 6.125, -7.601], [-10.733, 7.601, -7.549], [-4.3, 6.478, -7.133], [-6.478, 9.162, -5.399], [-8.638, 4.581, -5.399], [-6.478, 3.054, -5.399], [-4.319, 4.581, -5.399], [-10.797, 9.162, -5.399], [-8.638, 10.689, -5.399], [-2.16, 3.054, -5.399], [0.0, 4.581, -5.399], [-8.638, 6.108, -3.239], [-6.478, 7.635, -3.239], [-4.319, 6.108, -3.239], [-2.16, 7.635, -3.239], [-12.957, 6.108, -3.239], [-10.797, 7.635, -3.239], [0.0, 6.108, -3.239], [-2.16, 1.527, -3.239], [-6.478, 9.162, -1.08], [-8.638, 4.581, -1.08], [-6.478, 3.054, -1.08], [-4.319, 4.581, -1.08], [2.16, 3.054, -1.08], [-8.638, 10.689, -1.08], [-2.16, 3.054, -1.08], [0.0, 4.581, -1.08], [-8.638, 6.108, 1.08], [-6.478, 7.635, 1.08], [-4.319, 6.108, 1.08], [-2.16, 7.635, 1.08], [-12.957, 6.108, 1.08], [-10.797, 7.635, 1.08], [0.0, 6.108, 1.08], [-2.16, 1.527, 1.08], [-6.478, 9.162, 3.239], [-8.638, 4.581, 3.239], [-6.478, 3.054, 3.239], [-4.319, 4.581, 3.239], [-10.797, 9.162, 3.239], [-8.638, 10.689, 3.239], [-2.16, 3.054, 3.239], [0.0, 4.581, 3.239], [-8.638, 6.108, 5.399], [-6.478, 7.635, 5.399], [-4.319, 6.108, 5.399], [-2.16, 7.635, 5.399], [-12.957, 6.108, 5.399], [-10.797, 7.635, 5.399], [0.0, 6.108, 5.399], [-2.16, 1.527, 5.399], [-10.815, 9.171, 7.526], [-2.178, 3.053, 7.528], [-0.017, 4.586, 7.552], [-4.316, 4.603, 7.561], [-2.149, 9.129, 7.572], [-6.458, 9.156, 7.579], [-8.609, 4.62, 7.589], [-8.644, 10.696, 7.624], [-0.124, 0.065, 9.756], [-4.37, 6.07, 9.789], [-10.867, 7.672, 9.736], [-2.289, 1.604, 9.767], [-8.63, 6.14, 9.817], [-0.023, 5.92, 9.872], [-2.121, 7.64, 9.834], [-6.426, 7.771, 9.882], [-5.562, 3.742, 11.167], [-4.976, 9.721, 11.228], [-1.916, 3.813, 11.301], [1.469, 3.62, 11.336], [-9.256, 11.309, 12.513], [-0.34, 2.472, 13.319], [0.009, 5.918, 13.334], [-3.36, 6.552, 13.396], [-3.95, 3.263, 13.395], [-6.716, 7.212, 13.448], [-7.232, 3.838, 13.437], [-6.309, 10.634, 13.464], [-10.025, 7.886, 13.482], [-1.891, 4.506, 14.409], [1.538, 3.885, 14.445], [-4.8, 8.556, 14.52], [-1.446, 7.879, 14.49], [-5.286, 5.237, 14.522], [-8.623, 5.868, 14.55], [-11.956, 6.564, 14.574], [-8.102, 9.17, 14.624], [2.048, 7.095, 14.703], [-0.371, 2.562, 16.124], [-3.834, 3.17, 16.134], [3.474, 5.079, 16.149], [-0.03, 5.828, 16.173], [-3.322, 6.52, 16.173], [-7.169, 3.811, 16.194], [-10.076, 7.886, 16.219], [-6.699, 7.199, 16.22], [-6.196, 10.595, 16.222], [-2.356, 1.114, 17.747], [-1.389, 7.889, 17.705], [-1.894, 4.477, 17.694], [1.482, 3.858, 17.72], [-11.997, 6.539, 17.73], [-5.24, 5.167, 17.738], [-4.753, 8.56, 17.744], [-8.607, 5.835, 17.764], [-8.121, 9.237, 17.764], [-7.157, 3.807, 19.339], [-3.312, 6.53, 19.337], [-3.787, 3.136, 19.32], [-6.198, 10.608, 19.352], [-6.674, 7.208, 19.346], [3.383, 5.188, 19.332], [-10.059, 7.888, 19.341], [0.035, 5.864, 19.316], [-0.452, 2.47, 19.325], [-8.594, 5.856, 20.924], [-4.758, 8.569, 20.913], [-5.239, 5.176, 20.913], [-11.966, 6.54, 20.91], [-8.12, 9.251, 20.914], [-2.367, 1.114, 20.904], [1.468, 3.826, 20.912], [-1.396, 7.895, 20.911], [-1.879, 4.504, 20.904]]}, "structure_relaxed_in_r2scan": {"lattice_angstrom": [[4.319, 6.108, 0.0], [-12.957, 6.108, 0.0], [4.17, -3.151, 37.897]], "species": ["Ta", "Ta", "Ta", "Ta", "Ta", "Ta", "Ta", "Ta", "Ta", "Ta", "Ta", "Ta", "Ta", "Ta", "Ta", "Ta", "Ta", "Ta", "Ta", "Ta", "Ta", "Ta", "Ta", "Ta", "Ta", "Ta", "Ta", "As", "As", "As", "As", "As", "As", "As", "In", "In", "In", "In", "In", "As", "In", "As", "In", "As", "In", "As", "In", "In", "As", "In", "As", "In", "As", "In", "As", "In", "As", "In", "As", "In", "As", "In", "As", "In", "As", "In", "As", "In", "As", "In", "As", "In", "As", "In", "As", "In", "As", "In", "As", "In", "As", "In", "As", "In", "As", "In", "As", "In", "As", "In", "As", "In", "As", "In", "As", "In", "In", "As", "As", "In", "In", "As", "As", "In", "In", "As", "As", "In", "In", "As", "As", "In", "In", "In", "In", "In", "As", "As", "As", "As", "As", "As", "As", "As", "Ta", "Ta", "Ta", "Ta", "Ta", "Ta", "Ta", "Ta", "In", "Ta", "Ta", "Ta", "Ta", "Ta", "Ta", "Ta", "Ta", "Ta", "Ta", "Ta", "Ta", "Ta", "Ta", "Ta", "Ta", "Ta", "Ta", "Ta", "Ta", "Ta", "Ta", "Ta", "Ta", "Ta", "Ta", "Ta", "Ta", "Ta", "Ta", "Ta", "Ta", "Ta", "Ta", "Ta", "Ta"], "cartesian_positions_angstrom": [[-4.144, 8.981, -15.46], [-7.947, 6.301, -15.451], [-1.256, 4.914, -15.454], [2.112, 4.271, -15.419], [-0.789, 8.317, -15.466], [-11.35, 6.957, -15.442], [-4.634, 5.601, -15.46], [-1.735, 1.52, -15.436], [-7.496, 9.686, -15.424], [-9.872, 4.934, -13.928], [-2.71, 6.955, -13.92], [-9.418, 8.329, -13.903], [-3.187, 3.558, -13.911], [-6.541, 4.238, -13.89], [0.65, 6.28, -13.899], [0.18, 2.902, -13.87], [-6.048, 7.654, -13.783], [-8.937, 11.721, -13.761], [-7.48, 9.692, -12.372], [-11.271, 7.004, -12.304], [-4.578, 5.585, -12.308], [-1.803, 1.55, -12.287], [-8.006, 6.278, -12.287], [-1.256, 4.937, -12.244], [-0.82, 8.286, -12.263], [-4.103, 9.026, -12.247], [2.073, 4.239, -12.234], [-9.964, 4.94, -11.172], [-9.318, 8.346, -11.15], [-6.496, 4.341, -11.14], [-3.251, 3.555, -11.162], [-2.729, 6.949, -11.139], [0.163, 2.789, -11.119], [0.672, 6.272, -11.11], [-8.875, 11.722, -10.515], [-6.033, 7.704, -10.523], [1.997, 3.808, -9.068], [-3.877, 9.558, -9.118], [-1.528, 3.814, -9.032], [-6.494, 7.621, -7.793], [0.062, 6.0, -7.741], [-2.098, 7.808, -7.722], [-8.612, 5.94, -7.692], [-2.152, 1.614, -7.594], [4.35, 6.156, -7.653], [-10.7, 7.648, -7.576], [-4.242, 6.452, -7.179], [-6.478, 9.162, -5.399], [-8.638, 4.581, -5.399], [-6.478, 3.054, -5.399], [-4.319, 4.581, -5.399], [-10.797, 9.162, -5.399], [-8.638, 10.689, -5.399], [-2.16, 3.054, -5.399], [0.0, 4.581, -5.399], [-8.638, 6.108, -3.239], [-6.478, 7.635, -3.239], [-4.319, 6.108, -3.239], [-2.16, 7.635, -3.239], [-12.957, 6.108, -3.239], [-10.797, 7.635, -3.239], [0.0, 6.108, -3.239], [-2.16, 1.527, -3.239], [-6.478, 9.162, -1.08], [-8.638, 4.581, -1.08], [-6.478, 3.054, -1.08], [-4.319, 4.581, -1.08], [2.16, 3.054, -1.08], [-8.638, 10.689, -1.08], [-2.16, 3.054, -1.08], [0.0, 4.581, -1.08], [-8.638, 6.108, 1.08], [-6.478, 7.635, 1.08], [-4.319, 6.108, 1.08], [-2.16, 7.635, 1.08], [-12.957, 6.108, 1.08], [-10.797, 7.635, 1.08], [0.0, 6.108, 1.08], [-2.16, 1.527, 1.08], [-6.478, 9.162, 3.239], [-8.638, 4.581, 3.239], [-6.478, 3.054, 3.239], [-4.319, 4.581, 3.239], [-10.797, 9.162, 3.239], [-8.638, 10.689, 3.239], [-2.16, 3.054, 3.239], [0.0, 4.581, 3.239], [-8.638, 6.108, 5.399], [-6.478, 7.635, 5.399], [-4.319, 6.108, 5.399], [-2.16, 7.635, 5.399], [-12.957, 6.108, 5.399], [-10.797, 7.635, 5.399], [0.0, 6.108, 5.399], [-2.16, 1.527, 5.399], [-10.808, 9.144, 7.565], [-2.163, 3.027, 7.561], [-0.013, 4.584, 7.538], [-4.312, 4.586, 7.53], [-2.163, 9.133, 7.58], [-6.477, 9.16, 7.586], [-8.628, 4.619, 7.561], [-8.654, 10.718, 7.641], [-0.115, 0.059, 9.857], [-4.402, 6.104, 9.734], [-10.858, 7.68, 9.797], [-2.278, 1.623, 9.815], [-8.671, 6.072, 9.858], [-0.02, 5.956, 9.853], [-2.14, 7.653, 9.844], [-6.488, 7.742, 9.865], [-5.563, 3.777, 11.176], [-4.976, 9.616, 11.266], [-1.948, 3.882, 11.327], [1.472, 3.699, 11.345], [-9.28, 11.282, 12.635], [-0.36, 2.466, 13.3], [-0.001, 5.9, 13.341], [-3.372, 6.561, 13.373], [-3.964, 3.274, 13.425], [-6.724, 7.217, 13.428], [-7.243, 3.868, 13.435], [-6.314, 10.642, 13.441], [-10.009, 7.941, 13.443], [-1.905, 4.528, 14.44], [1.506, 3.876, 14.507], [-4.796, 8.564, 14.524], [-1.462, 7.893, 14.536], [-5.297, 5.25, 14.563], [-8.639, 5.87, 14.562], [-11.916, 6.591, 14.576], [-8.093, 9.187, 14.635], [2.019, 7.115, 14.669], [-0.387, 2.534, 16.132], [-3.824, 3.164, 16.152], [3.479, 5.101, 16.114], [-0.026, 5.842, 16.195], [-3.336, 6.531, 16.176], [-7.18, 3.813, 16.205], [-10.058, 7.884, 16.214], [-6.698, 7.196, 16.225], [-6.196, 10.587, 16.201], [-2.356, 1.113, 17.699], [-1.412, 7.886, 17.734], [-1.9, 4.482, 17.715], [1.487, 3.84, 17.745], [-11.983, 6.52, 17.728], [-5.245, 5.176, 17.773], [-4.761, 8.556, 17.749], [-8.608, 5.836, 17.774], [-8.104, 9.224, 17.779], [-7.176, 3.811, 19.339], [-3.319, 6.534, 19.337], [-3.786, 3.136, 19.295], [-6.198, 10.596, 19.342], [-6.671, 7.202, 19.337], [3.392, 5.174, 19.312], [-10.052, 7.873, 19.328], [0.036, 5.858, 19.288], [-0.458, 2.449, 19.304], [-8.598, 5.843, 20.886], [-4.765, 8.567, 20.914], [-5.236, 5.176, 20.862], [-11.976, 6.523, 20.856], [-8.127, 9.239, 20.865], [-2.372, 1.107, 20.866], [1.47, 3.806, 20.852], [-1.39, 7.89, 20.862], [-1.886, 4.488, 20.88]]}}], "notes_on_the_results": {"notes": ["in cell 1 the two interfaces together are rich in the semiconductor's anions, as the search could choose among a face's endings and add atoms; a real contact with fewer to draw on could have another barrier", "at electron barriers under 0.11 eV the Fermi level is inside r²SCAN's own conduction band, whose electrons may hold the barrier up", "the search could add or remove atoms at the chemical potentials given, as if from a reservoir, and the interface energy includes what that gained; had the two crystals been their only source, with pure elements left over, the same cells would give 0.19 J/m², or less if those elements reacted in turn"]}, "run_times": ["structure search with the learned potential PET-MAD, 6 runs (90 to 184 atoms): 566 to 1,217 s each on 16 vCPUs (AMD EPYC).", "r²SCAN relaxation in our DFT code (163 atoms): 510 s on 16 vCPUs (AMD EPYC).", "r²SCAN single point in our DFT code (163 atoms): 560 s on 60 vCPUs (AMD EPYC).", "r²SCAN relaxation in our DFT code (169 atoms): 556 s on 60 vCPUs (AMD EPYC).", "r²SCAN single point in our DFT code (169 atoms): 132 s on 60 vCPUs (AMD EPYC)."]}